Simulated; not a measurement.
{"formula": "C6H10Cl2CuN14", "space_group": "P2_1/c", "property": "effective masses", "method": {"name": "r²SCAN+rVV10 without spin–orbit coupling or phonons, as the bare bands' conductivity masses, averaged over each edge's carriers at 300 K", "program": "The DFT code and BoltzTraP2 26.3.1"}, "notes": ["The layers lie in the bc plane.", "A carrier's mass is the harmonic mean over directions.", "The distance to the next band is the least at one k-point, among the states within 0.1 eV of the edge.", "A density-of-states mass is that of one band with both spins which would hold as many carriers.", "The moments are held in their order, which a real crystal may have lost at 300 K. Another order, even of nearly the same energy, can halve or double a heavy mass.", "Values are capped at 50 mₑ. A heavier mass is only rough, and the interpolation's noise can make it far too light.", "Coordinates of k are in the reciprocal axes of the conventional cell.", "The remaining notes are on the crystal's structure and ground state.", "Without a U, the gap in r²SCAN+rVV10 of a compound with moments on an open d shell can be several times too narrow.", "r²SCAN+rVV10 can choose the wrong magnetic order, or give one to a crystal that really has none."], "caution": "Some of these results are doubtful; see the notes after them.", "values": {"electron_mass_mₑ": 6.7, "electron_masses_by_direction_mₑ": {"along c": 3.8, "along b": 5.3, "along a": "over 50"}, "electron_mass_within_layers_mₑ": 4.5, "electron_density_of_states_mass_mₑ": 9.6, "effective_density_of_conduction_states_at_300_K_per_cm3": 7.5e+20, "conduction_bottom_at": "near k = (0.33, 0, 0.4)", "distance_to_the_next_conduction_band_of_its_spin_eV": 0.0, "distance_to_the_conduction_bottom_of_the_other_spin_eV": 2.02, "hole_mass_mₑ": 1.6, "hole_masses_by_direction_mₑ": {"along c": 0.74, "along b": 1.9, "along a": "over 50"}, "hole_mass_within_layers_mₑ": 1.1, "hole_density_of_states_mass_mₑ": 1.3, "effective_density_of_valence_states_at_300_K_per_cm3": 3.8e+19, "valence_top_at": "Γ", "distance_to_the_next_valence_band_of_its_spin_eV": 0.3, "distance_to_the_valence_top_of_the_other_spin_eV": 0.33}, "structure": {"cell": {"a": 15.369, "b": 6.661, "c": 6.896, "beta": 90.61}, "sites": [["Cu", "2a", 0, 0, 0], ["C", "4e", 0.1232, 0.1565, 0.501], ["C", "4e", 0.2505, 0.5725, 0.9453], ["C", "4e", 0.3378, 0.5642, 0.0502], ["N", "4e", 0.1118, 0.1474, 0.9888], ["N", "4e", 0.1892, 0.0656, 0.9403], ["N", "4e", 0.206, 0.1195, 0.4596], ["N", "4e", 0.2463, 0.2053, 0.9217], ["N", "4e", 0.3748, 0.7319, 0.5328], ["N", "4e", 0.4449, 0.7038, 0.6131], ["N", "4e", 0.4904, 0.1574, 0.8196], ["H", "4e", 0.076, 0.0439, 0.5393], ["H", "4e", 0.2076, 0.6851, 1.0075], ["H", "4e", 0.2587, 0.607, 0.7918], ["H", "4e", 0.33, 0.5242, 0.2026], ["H", "4e", 0.3808, 0.0459, 0.4828], ["Cl", "4e", 0.0585, 0.7185, 0.7244]], "relaxed_in": "r²SCAN+rVV10", "starting_structure": "a measured one from the Crystallography Open Database"}, "ground_state": {"method": "r²SCAN+rVV10", "program": "dft", "energy_above_hull_meV_per_atom": 397, "magnetic_order": "ferromagnetic", "kind_of_order_is_decided_in_this_method": false}, "notes_on_the_results": {"notes": ["Electrons, whose edge lies at a point near k = (0.33, 0, 0.4): 3.82 mₑ along c, 5.33 along b and over 800 along a, with a harmonic mean of 6.66. Within the layers the mass runs from 3.82 mₑ along c to 5.33 along b, with a harmonic mean of 4.45. Their density-of-states mass, that of one band with both spins which would hold as many carriers as all their valleys do, is 9.59 mₑ. At the edge's own wavevector, the next band of its spin lies 0.04 eV higher. Among the states within 0.1 eV of the edge, that vertical distance falls to zero. The other spin's edge lies about 2.02 eV higher.", "Holes, whose edge lies at Γ: 0.74 mₑ along c, 1.89 along b and 13000 along a, with a harmonic mean of 1.59. Within the layers the mass runs from 0.74 mₑ along c to 1.89 along b, with a harmonic mean of 1.06. Their density-of-states mass, that of one band with both spins which would hold as many carriers as all their valleys do, is 1.33 mₑ. At the edge's own wavevector, the next band of its spin lies 0.38 eV lower. Among the states within 0.1 eV of the edge, that vertical distance falls to about 0.30 eV. The other spin's edge lies about 0.33 eV lower.", "HSE06 puts the conduction bottom near k = (0, 0, 0.33), so the electrons' masses may differ from these.", "The gap of these bands, 1.21 eV, is well under HSE06's, 3.05, but HSE06 can overstate the gaps of such compounds, so either may be the nearer.", "The remaining notes are on the crystal's structure and ground state.", "Its volume ends 6% smaller than in the measured structure from which it began. The calculation leaves out thermal and zero-point expansion.", "The magnetic order is undecided, since the lowest states are too close to rank with confidence."], "on_the_method": {"known_error": "We have no test on magnets or on bands as narrow as its electrons', whose masses depend strongly on the functional, and whose real carriers often hop as small polarons."}}, "run_times": {"this_property": ["r²SCAN+rVV10 single point with band energies, 6 runs (66 atoms, 60 k-points, spin-polarised): from 53 s (bands at 1 k-point) to 5.6 min (bands at 255 k-points) on 16 vCPUs, summing to 22 min.", "BoltzTraP2, band interpolation and Boltzmann transport (66 atoms, 6 bands, 445 irreducible k-points): 3 s on 4 vCPUs (AMD EPYC).", "Together these used 6.0 vCPU-hours."]}}